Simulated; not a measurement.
{"formula": "Zr5Pb3O", "space_group": "P6_3/mcm", "property": "surface energy and work function", "of": {"face": "(1 0 -1 0)", "termination": "Pb, with Zr at 0.50 Å beneath it as cut"}, "method": {"name": "r²SCAN on a slab", "program": "dft", "known_error": "In our r²SCAN tests, work functions were 0.2 eV too low on average and up to 0.7 (37 faces of 16 crystals), and five elements' mean surface energies within 21% of measurement; compounds' are untested."}, "notes": ["The surface stress is rough: in our test on one face of a metal, it went from 0.8 to 1.9 N/m with the mesh and the thickness.", "The cut breaks 24.1 Zr–Pb (2.99 to 3.19 Å), 16.1 Zr–Zr (3.70 Å) and 8.0 Pb–Pb (3.37 Å) bonds per nm², for the two new faces together.", "The slab is bare and stoichiometric. A learned potential (PET-OMat) chose its cut and starting positions, from which r²SCAN relaxed it. A reconstruction may have been missed, and no other thickness was tried.", "The values leave out spin–orbit coupling."], "structure": {"cell": {"a": 8.554, "c": 5.826}, "sites": [["Zr", "4d", "1/3", "2/3", 0], ["Zr", "6g", 0.2262, 0, 0.25], ["Pb", "6g", 0.5989, 0, 0.25], ["O", "2b", 0, 0, 0]], "relaxed_in": "r²SCAN", "starting_structure": "a calculated one from the Open Quantum Materials Database", "slab": {"atoms": 36, "thickness_A": 14.8, "surface_cell": {"a": 5.83, "b": 8.55, "gamma": 90.0}}}, "values": {"surface_energy_J_per_m2": 1.31, "work_function_eV": 4.11, "tensile_surface_stress_averaged_over_directions_N_per_m": 3.5, "outer_atoms_move_out_from_slab_middle_A": {"Pb": 0.13}}, "ground_state": {"method": "r²SCAN", "program": "dft", "energy_above_hull_meV_per_atom": 39, "magnetic_order": "none"}, "run_times": {"this_property": ["The learned potential PET-OMat, first guess at the structure, which DFT may not use (18 atoms): 10 s on 4 vCPUs (AMD EPYC).", "The learned potential PET-OMat, screening and relaxations of candidate slabs, 3 runs (at most 112 atoms): from 75 s (1 face) to 6.0 min (12 faces) on 16 vCPUs (AMD EPYC), summing to 8.7 min.", "r²SCAN relaxation in a fixed cell, 3 runs (cell with vacuum, 7 steps): from 50 s (36 atoms, 35 k-points) to 4.6 min (90 atoms, 12 k-points) on 16 vCPUs (Intel Xeon), summing to 8.4 min.", "r²SCAN single point, 6 runs: from 65 s (18 atoms, 630 k-points) to 6.2 min (18 atoms, 648 k-points) on 16 vCPUs (Intel Xeon), summing to 22 min.", "Together these used 10 vCPU-hours.", "These runs were for 3 cuts of its faces together."]}}